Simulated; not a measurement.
{"material": "amorphous SiO₂/largely crystalline HfO₂ with an oxide layer of 75% B and 25% Ba", "family": "dipole layers between amorphous silica and largely crystalline hafnia", "design": {"dopant": "B", "codopant": "Ba", "share": 25}, "added_cations_1e14_per_cm2": {"B": 5.44, "Ba": 1.81}, "method": "Learned potentials made this structure. NEP89 quenched the two films, and PET-MAD relaxed them, and then, with every mass set to 25 u, melted the middle of the stack at 5000 K, held it at 3200 K for 4.5 ps, cooled it to 1400 K in 9 ps and then to 100 K, and relaxed it. r²SCAN at 500 eV (PAW, Γ point, dipole correction) then relaxed it for up to 12 steps, towards 0.12 eV/Å. Atoms tagged 0 stayed where the potentials put them, and those tagged 2 moved as one body. The undoped stacks' and crystalline oxides' values were calculated beforehand in the DFT code, with the same PAW files. A threshold shift is the vacuum step of a blank, which is the same stack with a layer of HfO₂, less this stack's.", "check_against_measurements": "This method missed its check: for six elements, differences between mean shifts were 0.32 V off, where 0.25 was allowed and predicting no change gives 0.44. That supports a large change's direction, and not its size. The other quantities are unchecked. No measured shift was compared for B. No measured shift was compared for Ba.", "limits": "There is no silicon channel, gate metal or fixed charge, and the layer was put at the interface by hand. The potentials have no explicit long-range electrostatics. PET-MAD's energies favour large dipoles more than r²SCAN's do, so it probably exaggerates differences between layers. The slab's free faces can set its gap. The melt's height is fixed by an assumed volume for each oxide, which the added thickness mostly repeats.", "note": "This is one small glass. Its step scatters from glass to glass by 0.6 to 1.2 V, depending on the layer, so only the mean of many is a prediction. A state's shares are as the DFT code divides it among the atoms, and another division would give other shares.", "zero_of_the_shifts": "The blank only adds HfO₂ to HfO₂, which should shift nothing, yet its vacuum step lies 0.26 ± 0.05 V from that of the stack with no layer, for an unknown cause. So the zero of these shifts is unsure by about that much, and those from the blank were mostly more negative than the measured ones.", "threshold_shift_of_all_cells_V": {"mean": -0.662, "standard_error": 0.083, "cells": 128, "mean_from_the_stack_with_no_layer": -0.397}, "r2SCAN": {"vacuum_step_hafnia_less_silica_eV": 0.528, "slab_gap_eV": 3.223, "highest_filled_state_shares": {"O": 0.94, "Si": 0.0, "Hf": 0.05, "B": 0.0, "Ba": 0.0}, "lowest_empty_state_shares": {"O": 0.68, "Si": 0.26, "Hf": 0.0, "B": 0.01, "Ba": 0.05}, "threshold_shift_V": -2.172, "largest_force_left_eV_per_angstrom": 0.104, "dopants": {"B": {"effective_coordination_number": 2.89, "oxygen_bond_angstrom": 1.372, "share_of_its_oxygens_on_Si": 0.19, "share_of_its_oxygens_on_Hf": 0.75}, "Ba": {"effective_coordination_number": 5.03, "oxygen_bond_angstrom": 2.68, "share_of_its_oxygens_on_Si": 0.73, "share_of_its_oxygens_on_Hf": 0.36}}, "Si_O_Si_bridges": 43, "oxygens_on_one_Si": 10, "O_O_bonds": 0}, "structure_from_the_learned_potentials": {"cell_angstrom": [10.5, 10.5, 29.0], "elements": "O O O O O O Si Si Si O O O Si O Si Si Si Si O O O O O Si O O O Si O O Si O O O Si O O O Si O O Si O O O O O Si Si O Si O O O O O Si O O Si O Si O Si Si Si O O Si O O O O Hf Hf O Hf Hf O O Hf O O O Hf O O O O O O O Hf O Hf O O O O O Hf Hf O O O Hf Hf Hf O Hf O Hf O O O Hf O Hf O O O O O Hf O O O O O Hf O O Hf O Hf O O O Hf O O Hf Hf O O B O B Ba O O B O B Ba B B O O O O O O", "tags": "1100110000001101000110000111010110110110110000010000101110000101010101111222211212222121212221212122212221121111211212122121111222121111111122121111111111111111111", "positions_angstrom": [[0.998, 1.673, 11.199], [3.327, 5.691, 10.762], [2.245, 6.961, 5.968], [9.739, 0.756, 5.181], [2.967, 0.294, 10.102], [7.61, 10.278, 9.897], [4.377, 3.445, 6.749], [8.325, 4.834, 6.53], [2.793, 5.748, 6.896], [3.972, 4.904, 6.117], [1.731, 2.239, 8.819], [9.006, 8.667, 5.509], [7.961, 10.238, 11.539], [3.564, 9.518, 12.36], [6.05, 4.673, 8.757], [10.012, 2.158, 11.598], [5.438, 9.182, 6.586], [8.047, 7.608, 6.306], [8.058, 1.578, 6.952], [5.332, 0.208, 14.63], [3.802, 8.143, 10.182], [2.16, 9.079, 7.718], [0.265, 2.458, 6.758], [9.608, 6.411, 8.54], [4.755, 3.789, 8.31], [7.126, 4.129, 9.848], [4.495, 3.875, 17.636], [3.849, 9.646, 10.788], [3.973, 8.956, 5.91], [8.369, 4.751, 12.117], [6.451, 1.424, 6.83], [6.843, 0.372, 12.522], [4.276, 8.348, 14.626], [10.213, 9.863, 7.388], [8.55, 4.447, 10.519], [9.478, 3.139, 10.39], [1.187, 9.284, 5.311], [5.547, 6.084, 9.423], [5.292, 9.363, 15.506], [9.506, 5.06, 7.642], [9.319, 5.863, 10.05], [3.41, 5.655, 12.382], [5.422, 9.258, 8.229], [1.712, 4.614, 7.368], [3.032, 2.526, 6.636], [6.487, 8.022, 6.179], [5.645, 2.652, 6.118], [4.026, 6.638, 9.643], [9.346, 2.083, 6.092], [3.34, 6.514, 8.209], [2.411, 8.58, 6.183], [6.914, 4.845, 7.376], [10.102, 8.665, 15.04], [8.411, 7.38, 7.915], [0.67, 9.992, 9.634], [9.204, 0.79, 11.725], [1.536, 0.949, 9.852], [0.404, 7.352, 8.312], [8.251, 6.157, 5.593], [1.647, 2.975, 7.39], [6.047, 0.08, 6.026], [3.113, 8.517, 13.528], [5.942, 1.275, 8.363], [6.364, 1.198, 13.835], [10.173, 9.781, 5.767], [6.126, 10.392, 9.227], [8.738, 3.546, 5.608], [5.29, 10.269, 10.579], [0.667, 8.96, 8.332], [5.397, 2.431, 13.389], [8.877, 3.99, 16.04], [8.32, 8.74, 11.99], [2.764, 4.366, 13.051], [1.996, 4.401, 22.286], [8.993, 4.394, 22.292], [0.244, 0.259, 21.995], [0.25, 6.984, 23.388], [6.935, 7.956, 19.77], [5.702, 9.594, 20.177], [7.247, 5.51, 22.008], [8.575, 8.519, 16.516], [7.247, 0.26, 22.002], [5.499, 5.84, 23.819], [0.229, 2.981, 21.804], [3.746, 1.731, 23.388], [3.316, 7.123, 18.012], [1.994, 0.591, 23.805], [5.736, 4.437, 15.684], [5.493, 3.029, 23.772], [0.319, 5.649, 18.915], [2.004, 8.284, 23.751], [3.763, 8.233, 21.799], [0.24, 1.732, 23.387], [2.296, 3.437, 17.964], [3.754, 6.986, 23.387], [5.316, 6.872, 19.803], [9.0, 8.281, 23.765], [9.978, 8.508, 17.977], [2.0, 5.844, 23.811], [1.988, 3.031, 23.754], [5.5, 9.646, 22.283], [10.309, 7.448, 19.655], [8.996, 0.586, 23.812], [3.749, 0.26, 21.993], [5.504, 8.282, 23.762], [2.665, 8.988, 17.927], [9.55, 0.195, 18.643], [5.499, 4.395, 22.295], [1.641, 9.056, 13.962], [3.767, 3.144, 19.628], [1.629, 9.168, 16.289], [8.083, 2.1, 16.574], [5.491, 0.586, 23.81], [7.747, 1.23, 19.026], [5.334, 1.874, 19.536], [7.243, 1.732, 23.394], [2.397, 4.706, 20.194], [8.995, 9.645, 22.285], [6.766, 8.674, 15.433], [9.002, 5.839, 23.816], [3.754, 2.982, 21.806], [3.397, 0.302, 18.739], [3.751, 5.508, 22.003], [5.765, 0.224, 18.45], [3.139, 3.455, 15.687], [6.288, 1.319, 16.883], [8.966, 3.925, 20.138], [8.987, 3.029, 23.77], [7.242, 2.979, 21.809], [1.998, 9.65, 22.279], [8.931, 0.152, 16.718], [0.246, 5.507, 22.002], [3.39, 6.69, 19.925], [2.032, 1.944, 19.907], [0.361, 3.702, 19.282], [8.511, 6.775, 19.823], [9.4, 5.252, 14.092], [7.217, 9.006, 18.051], [4.405, 3.862, 14.221], [1.978, 8.216, 19.813], [0.244, 8.232, 21.802], [7.252, 6.986, 23.394], [7.128, 3.077, 19.692], [7.253, 8.23, 21.804], [2.702, 7.061, 12.891], [3.213, 3.62, 17.005], [5.452, 4.236, 20.229], [2.172, 0.817, 19.168], [6.935, 6.888, 13.622], [9.95, 3.133, 12.932], [4.624, 9.497, 16.985], [5.752, 4.037, 16.985], [4.912, 5.574, 13.026], [9.259, 4.296, 13.113], [10.403, 7.58, 12.562], [0.91, 8.985, 15.178], [8.944, 5.204, 15.524], [6.866, 3.74, 17.733], [1.122, 0.03, 18.782], [8.566, 6.467, 15.942], [7.645, 1.76, 14.644], [9.087, 9.469, 20.198], [9.948, 2.276, 18.18]]}, "structure_after_r2SCAN": {"cell_angstrom": [10.5, 10.5, 29.0], "elements": "O O O O O O Si Si Si O O O Si O Si Si Si Si O O O O O Si O O O Si O O Si O O O Si O O O Si O O Si O O O O O Si Si O Si O O O O O Si O O Si O Si O Si Si Si O O Si O O O O Hf Hf O Hf Hf O O Hf O O O Hf O O O O O O O Hf O Hf O O O O O Hf Hf O O O Hf Hf Hf O Hf O Hf O O O Hf O Hf O O O O O Hf O O O O O Hf O O Hf O Hf O O O Hf O O Hf Hf O O B O B Ba O O B O B Ba B B O O O O O O", "tags": "1100110000001101000110000111010110110110110000010000101110000101010101111222211212222121212221212122212221121111211212122121111222121111111122121111111111111111111", "positions_angstrom": [[0.976, 1.646, 11.2], [3.329, 5.629, 10.725], [2.245, 6.961, 5.968], [9.739, 0.756, 5.181], [2.952, 0.277, 10.038], [7.575, 10.255, 9.907], [4.377, 3.445, 6.749], [8.325, 4.834, 6.53], [2.793, 5.748, 6.896], [3.972, 4.904, 6.117], [1.731, 2.239, 8.819], [9.006, 8.667, 5.509], [7.925, 10.194, 11.558], [3.393, 9.508, 12.321], [6.05, 4.673, 8.757], [9.981, 2.111, 11.605], [5.438, 9.182, 6.586], [8.047, 7.608, 6.306], [8.058, 1.578, 6.952], [5.217, 0.108, 14.555], [3.797, 8.119, 10.182], [2.16, 9.079, 7.718], [0.265, 2.458, 6.758], [9.608, 6.411, 8.54], [4.755, 3.789, 8.31], [7.127, 4.127, 9.842], [4.296, 3.765, 17.604], [3.798, 9.632, 10.778], [3.973, 8.956, 5.91], [8.375, 4.732, 12.114], [6.451, 1.424, 6.83], [6.799, 0.355, 12.503], [4.157, 8.267, 14.551], [10.213, 9.863, 7.388], [8.553, 4.423, 10.523], [9.472, 3.112, 10.389], [1.187, 9.284, 5.311], [5.55, 6.09, 9.404], [5.164, 9.278, 15.456], [9.506, 5.06, 7.642], [9.315, 5.84, 10.037], [3.299, 5.59, 12.354], [5.422, 9.258, 8.229], [1.712, 4.614, 7.368], [3.032, 2.526, 6.636], [6.487, 8.022, 6.179], [5.645, 2.652, 6.118], [4.021, 6.617, 9.648], [9.346, 2.083, 6.092], [3.34, 6.514, 8.209], [2.411, 8.58, 6.183], [6.914, 4.845, 7.376], [9.957, 8.559, 15.014], [8.411, 7.38, 7.915], [0.651, 9.987, 9.624], [9.175, 0.746, 11.709], [1.518, 0.942, 9.85], [0.404, 7.352, 8.312], [8.251, 6.157, 5.593], [1.647, 2.975, 7.39], [6.047, 0.08, 6.026], [2.98, 8.465, 13.476], [5.942, 1.275, 8.363], [6.241, 1.14, 13.814], [10.173, 9.781, 5.767], [6.1, 10.389, 9.248], [8.738, 3.546, 5.608], [5.244, 10.251, 10.588], [0.667, 8.96, 8.332], [5.234, 2.343, 13.356], [8.738, 3.896, 16.106], [8.265, 8.69, 11.987], [2.581, 4.319, 12.98], [1.847, 4.354, 22.275], [8.844, 4.347, 22.281], [0.096, 0.212, 21.983], [0.101, 6.937, 23.376], [6.819, 7.912, 19.774], [5.571, 9.544, 20.154], [7.099, 5.462, 21.996], [8.436, 8.465, 16.524], [7.099, 0.213, 21.99], [5.35, 5.793, 23.807], [0.08, 2.934, 21.792], [3.597, 1.684, 23.376], [3.264, 7.044, 18.027], [1.846, 0.544, 23.793], [5.537, 4.303, 15.643], [5.344, 2.982, 23.761], [0.163, 5.567, 18.912], [1.856, 8.237, 23.739], [3.615, 8.186, 21.788], [0.092, 1.685, 23.375], [2.098, 3.32, 17.943], [3.606, 6.939, 23.376], [5.218, 6.807, 19.871], [8.851, 8.234, 23.753], [9.818, 8.41, 17.971], [1.852, 5.797, 23.799], [1.839, 2.984, 23.742], [5.351, 9.599, 22.272], [10.174, 7.364, 19.661], [8.847, 0.539, 23.801], [3.6, 0.213, 21.981], [5.356, 8.235, 23.751], [2.538, 8.868, 17.914], [9.423, 0.131, 18.629], [5.35, 4.348, 22.284], [1.504, 8.951, 13.945], [3.61, 3.055, 19.627], [1.496, 8.956, 16.274], [7.904, 2.006, 16.602], [5.342, 0.539, 23.799], [7.598, 1.199, 18.916], [5.182, 1.798, 19.52], [7.095, 1.685, 23.383], [2.246, 4.618, 20.178], [8.846, 9.598, 22.274], [6.631, 8.579, 15.399], [8.854, 5.792, 23.805], [3.605, 2.934, 21.795], [3.278, 0.18, 18.712], [3.603, 5.461, 21.991], [5.595, 0.145, 18.423], [2.942, 3.313, 15.658], [6.1, 1.222, 16.827], [8.801, 3.847, 20.11], [8.838, 2.982, 23.759], [7.093, 2.932, 21.798], [1.849, 9.603, 22.268], [8.786, 0.064, 16.696], [0.097, 5.46, 21.99], [3.296, 6.616, 19.948], [1.925, 1.809, 19.908], [0.204, 3.626, 19.311], [8.382, 6.714, 19.877], [9.287, 5.136, 14.156], [7.068, 8.933, 18.024], [4.198, 3.737, 14.201], [1.838, 8.098, 19.785], [0.095, 8.184, 21.79], [7.103, 6.939, 23.383], [6.957, 3.017, 19.689], [7.105, 8.183, 21.793], [2.6, 7.022, 12.786], [3.013, 3.486, 16.985], [5.288, 4.171, 20.201], [2.05, 0.702, 19.138], [6.8, 6.705, 13.74], [9.889, 3.062, 12.947], [4.482, 9.412, 16.92], [5.547, 3.918, 16.956], [4.765, 5.471, 13.052], [9.202, 4.218, 13.147], [10.261, 7.421, 12.645], [0.771, 8.852, 15.164], [8.807, 5.104, 15.591], [6.662, 3.64, 17.701], [1.0, -0.076, 18.73], [8.404, 6.366, 15.965], [7.491, 1.728, 14.641], [8.928, 9.432, 20.177], [9.846, 2.172, 18.208]]}, "run_times": ["melt and quench of 2 cells with the learned potential PET-MAD, 64 runs (163 atoms): 2,264 to 5,945 s each on 4 vCPUs (AMD EPYC, Intel Xeon).", "r²SCAN relaxation, 128 runs (163 atoms): 100 to 1,123 s each on 16 vCPUs (AMD EPYC, Intel Xeon).", "HSE06 single point, 4 runs (163 atoms): 363 to 443 s each on 16 vCPUs (AMD EPYC)."]}